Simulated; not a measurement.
{"formula": "C4H7CdIN2OS2", "space_group": "P2_1/c", "property": "relaxed structure and formation energy", "method": {"name": "r²SCAN+rVV10", "program": "dft", "known_error": "On molecular and organic crystals with hydrogen in our tests, none with a Hubbard U, it put 14 formation energies 0.1 eV per atom below their measured enthalpies, and made volumes 5% too small, on average. Its competing phases and elements may have used any of our builds. Put on one zero, their energies agreed within 0.13 meV per atom in nine of ten, but about one magnetic run in fifty ended in another state."}, "notes": ["The values with spin–orbit coupling rest on a further run, with no atom moved. All the others leave it out.", "The hull is built from a list of measured and predicted phases of these elements, in the same method. Most of those were relaxed by a learned potential and then loosely by DFT, which in a few left the potential's cell as it was.", "The formation energy leaves out zero-point energy, which matters with so much hydrogen, and in our tests those of compounds rich in N–H bonds lay 0.06 to 0.19 eV per atom below their measured enthalpies.", "An organic compound can lie far above the hull and still keep, since its bonds change only over high barriers.", "The groups are judged by their atoms' distances, and leave out bonds to metals.", "A label such as C1 counts that element's sites, in the structure's order.", "Our list of phases has no other structure of this formula, so none was compared.", "The gap in r²SCAN+rVV10 is typically 20 to 30% too narrow, by our tests.", "With spin–orbit coupling a gap in r²SCAN+rVV10 is usually too narrow, so it needn't be nearer the real one than the gap without."], "caution": "Some of these results are doubtful; see the notes after them.", "values": {"formation_energy_eV_per_atom": -0.27, "energy_above_hull_meV_per_atom": 207, "cohesive_energy_eV_per_atom": 4.08, "band_gap_eV": 3.7, "gap_is_direct": true, "least_direct_gap_eV": 3.7, "density_g_per_cm3": 2.69, "volume_Å3_per_atom": 13.8, "magnetic_order": "none", "formation_energy_with_spin_orbit_eV_per_atom": -0.268, "band_gap_with_spin_orbit_eV": 3.6, "least_direct_gap_with_spin_orbit_eV": 3.6, "covalent_groups_of_non_metals_per_formula_unit": {"C3H7NOS": 1, "CNS": 1}, "dimensions_of_bonding": 1, "is_polar": false, "nearest_neighbours_Å": {"N–H": 1.01, "C–H": 1.09, "C–N": 1.17, "C–O": 1.32, "C–S": 1.64, "Cd–N": 2.23, "H–I": 2.58}, "neighbours": {"Cd": "1 N at 2.23 Å, 3 S (1 at 2.62, 1 at 2.82 and 1 at 3.08 Å) and 2 I at 2.90 and 2.95 Å [CdNS₃I₂ octahedron, uneven bonds, angles 72 to 108°]", "C1": "2 H at 1.09 Å (108° apart), 1 O at 1.46 Å and 1 C at 1.50 Å (O–C–C 107°)", "C2": "1 O at 1.32 Å, 1 N at 1.32 Å (O–C–N 113°) and 1 S at 1.70 Å", "C3": "3 H at 1.09 Å and 1 C at 1.50 Å", "C4": "1 N at 1.17 Å and 1 S at 1.64 Å (N–C–S 179°)", "O": "2 C at 1.32 and 1.46 Å (120° apart)", "N1": "1 C at 1.17 Å and 1 Cd at 2.23 Å (C–N–Cd 169°)", "N2": "2 H at 1.01 and 1.02 Å (119° apart) and 1 C at 1.32 Å", "H1, H2, H4, H5 and H7": "1 C at 1.09 Å", "H3": "1 N at 1.01 Å, facing 1 S at 2.77 Å (N–H···S 139°)", "H6": "1 N at 1.02 Å, facing 1 I at 2.58 Å (N–H···I 178°)", "S1": "1 C at 1.70 Å and 1 Cd at 2.62 Å (C–S–Cd 111°)", "S2": "1 C at 1.64 Å and 2 Cd at 2.82 and 3.08 Å", "I": "1 H at 2.58 Å (bonded to another atom) and 2 Cd at 2.90 and 2.95 Å (Cd–I–Cd 90°)"}, "shortest_distances_of_other_pairs_Å": {"Cd–C": 3.38}, "lowest_mixture_of_other_formulas": [{"formula": "NH4I", "space_group": "P4/nmm", "share_of_atoms": 0.333, "formation_energy_eV_per_atom": -0.499, "structure_is_from": "the Materials Project"}, {"formula": "C", "share_of_atoms": 0.222}, {"formula": "(NH4)2SO4", "space_group": "Pna2_1", "share_of_atoms": 0.208, "formation_energy_eV_per_atom": -0.92, "structure_is_from": "the Materials Project"}, {"formula": "CdS", "space_group": "P6_3mc", "share_of_atoms": 0.111, "formation_energy_eV_per_atom": -0.786, "structure_is_from": "the Materials Project"}, {"formula": "(NH4)2S5", "space_group": "P2_1/c", "share_of_atoms": 0.104, "formation_energy_eV_per_atom": -0.3, "structure_is_from": "the Materials Project"}, {"formula": "N2", "space_group": "P4_2/mnm", "share_of_atoms": 0.014, "formation_energy_eV_per_atom": -0.047, "structure_is_from": "the Materials Project"}, {"formula": "S", "share_of_atoms": 0.007}], "energy_above_that_mixture_meV_per_atom": 207}, "measured": ["Measured at an unlisted temperature: a = 4.200 Å, b = 20.158 Å, c = 12.441 Å and β = 96.58° (Jin et al., CrystEngComm, 2011; COD 7205951). The relaxed volume is 5.0% smaller. In the measured cell, the relaxed fractional coordinates put the farthest atom 0.57 Å from its measured place.", "Measured: volume 14.53 Å³/atom (293 K, diffraction)."], "structure": {"cell": {"a": 4.149, "b": 19.892, "c": 12.145, "beta": 97.46}, "sites": [["Cd", "4e", 0.2418, 0.1217, 0.3648], ["C", "4e", 0.0649, 0.6132, 0.5849], ["C", "4e", 0.1967, 0.1994, 0.8202], ["C", "4e", 0.2183, 0.5466, 0.6178], ["C", "4e", 0.2222, 0.5446, 0.9203], ["O", "4e", 0.0873, 0.1372, 0.821], ["N", "4e", 0.2102, 0.0111, 0.3898], ["N", "4e", 0.3322, 0.2132, 0.7303], ["H", "4e", 0.0392, 0.5106, 0.6401], ["H", "4e", 0.1244, 0.1094, 0.9864], ["H", "4e", 0.3347, 0.1778, 0.6705], ["H", "4e", 0.241, 0.6508, 0.5656], ["H", "4e", 0.3257, 0.5264, 0.5473], ["H", "4e", 0.4299, 0.2409, 0.2189], ["H", "4e", 0.4097, 0.5516, 0.6878], ["S", "4e", 0.1672, 0.2463, 0.4262], ["S", "4e", 0.2372, 0.6231, 0.9617], ["I", "4e", 0.3327, 0.6227, 0.3062]], "relaxed_in": "r²SCAN+rVV10", "before_relaxation": {"source": "a measured one from the Crystallography Open Database", "space_group": "P2_1/c", "cell": {"a": 4.2, "b": 20.158, "c": 12.441, "beta": 96.58}, "sites": [["Cd", "4e", 0.2187, 0.1175, 0.3619], ["C", "4e", 0.0667, 0.6209, 0.5863], ["C", "4e", 0.1603, 0.2069, 0.8121], ["C", "4e", 0.2169, 0.5548, 0.615], ["C", "4e", 0.2265, 0.545, 0.9236], ["O", "4e", 0.05, 0.1459, 0.8158], ["N", "4e", 0.212, 0.0084, 0.391], ["N", "4e", 0.2419, 0.2219, 0.7171], ["H", "4e", 0.0591, 0.5255, 0.6391], ["H", "4e", 0.1088, 0.1161, 0.971], ["H", "4e", 0.2206, 0.193, 0.6659], ["H", "4e", 0.2235, 0.6511, 0.5621], ["H", "4e", 0.2979, 0.5361, 0.5525], ["H", "4e", 0.3171, 0.2394, 0.2057], ["H", "4e", 0.3897, 0.5603, 0.6718], ["S", "4e", 0.1951, 0.2422, 0.42], ["S", "4e", 0.2488, 0.622, 0.9706], ["I", "4e", 0.343, 0.618, 0.3018]]}}, "notes_on_the_results": {"notes": ["DFT reaches this structure both by itself and after a learned potential has taken the relaxation's first steps. No distortion of lower symmetry was looked for, except any that an order of spins or orbitals brings, so the crystal may be unstable against one.", "The crystal's relaxation moved far from the starting structure.", "Its volume ends 5% smaller than in the measured structure from which it began. The calculation leaves out thermal and zero-point expansion.", "Through its 1 N, 3 S and 2 I, Cd shares edges with 2 Cd. That count leaves out C and O.", "The strongest bonds, judged by their lengths, form chains, and the shortest contact between those is H–H at 2.22 Å. Between atoms other than H it is C–N at 3.50 Å.", "The formation energy is relative to hcp Cd, graphite, O₂ molecules, N₂ molecules, H₂ molecules, orthorhombic S₈ and solid I₂.", "No moments survive from a start with parallel spins.", "The band gap is direct, at Γ. The conduction bands are as low at the zone-boundary point k = (0.5, 0, 0), to within 0.01 eV. Here k is in the reciprocal axes of the conventional cell.", "Its band edges weren't searched for again with spin–orbit coupling, so its gap with that may be too wide."]}, "run_times": {"relaxation_and_ground_state": ["The learned potential PET-MAD, first guess at the structure, which DFT may not use (72 atoms): 39 s on 4 vCPUs (AMD EPYC).", "r²SCAN+rVV10 single point, 3 runs (72 atoms): from 12 s (8 k-points) to 21 s (10 k-points, spin-polarised) on 16 vCPUs (AMD EPYC), summing to 53 s.", "r²SCAN+rVV10 relaxation, 4 runs (72 atoms): from 21 s (8 k-points, 6 steps) to 70 s (10 k-points, 17 steps) on 16 vCPUs (AMD EPYC), summing to 2.8 min.", "r²SCAN+rVV10 single point with band energies, 2 runs (72 atoms, 10 k-points): 25 s (bands at 27 k-points) and 37 s (bands at 42 k-points) on 16 vCPUs (AMD EPYC).", "r²SCAN+rVV10+SOC single point with band energies (72 atoms, 8 k-points, bands at 12 k-points): 40 s on 16 vCPUs (AMD EPYC).", "Together these used 89 vCPU-minutes."]}}